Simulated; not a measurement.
{"formula": "CaTiTeO6", "space_group": "P312", "property": "point defect", "of": {"defect": "La on Ca's site"}, "method": {"name": "HSE06 supercell at one k-point, with the atoms held where r²SCAN left them after a search in PBEsol, and corrected for its size", "program": "VASP 6.6.1, with our DFT code for the band gap and the permittivities, and pydefect 0.10.1 for the correction"}, "notes": ["Charges from +1 to −1 were calculated, in a supercell of 72 atoms whose images lie 10.0 Å apart. There, at one mean-value k-point, away from Γ, VASP relaxed ten defect structures with PBEsol, and then, with r²SCAN, the best at each charge that the defect held. A relaxation stops, often at its first step in the second functional, once it is predicted to gain under 4 meV more in the first or 8 meV in the second, and that gain is counted. One that runs out of steps may have up to 50 meV left. The size correction (after Kumagai and Oba) uses a static permittivity of 9.3 to 15.8 by axis.", "Where La has a partly filled d or f shell, its levels are less sure, since its structures and spins come from semilocal functionals, and a hybrid too can misplace such a shell.", "This La has its usual valence at a charge of +1, so at −1 the last electrons may be trapped on the host's atoms beside it. Only the nearest neighbours are listed, so longer bonds may be left out.", "In such a compound of Ti, HSE06's gap may be too wide as well as too narrow, and the levels' depths err with it.", "The remaining notes are on the crystal's structure and ground state.", "In a wide-gap oxide of Ti, V, Nb, Ta, Mo or W, the gap in r²SCAN is typically 0 to 15% below the measured edge of absorption, by our tests."], "caution": "Some of these results are doubtful; see the notes after them.", "structure": {"cell": {"a": 5.16, "c": 5.007}, "sites": [["Ca", "1a", 0, 0, 0], ["Ti", "1d", "1/3", "2/3", 0.5], ["Te", "1f", "2/3", "1/3", 0.5], ["O", "6l", 0.3758, 0.0061, 0.7131]], "relaxed_in": "r²SCAN", "starting_structure": "a calculated one, made by putting other elements into a structure from the Materials Project or the Crystallography Open Database and relaxing it with the learned potential PET-OMat"}, "values": {"host_band_gap_eV": 4.29, "stable_charges": null, "transition_levels": [{"charges": "+1/-1", "above_valence_band_eV": null, "below_conduction_band_eV": null}]}, "ground_state": {"method": "r²SCAN", "program": "our DFT code", "energy_above_hull_meV_per_atom": 0, "magnetic_order": "none"}, "notes_on_the_results": {"notes": ["VASP then ran HSE06 on two of the defect's structures and on the perfect cell, with the atoms held. Those are the states that were stable in r²SCAN or might become so, with any other spin that lay lowest in PBEsol but that neither of the two could hold, and the hybrid hasn't tested any other charge. The valence-band top is the perfect cell's highest level, moved by r²SCAN's step from its k-point to the true top, and the gap of 4.3 eV is HSE06's by our DFT code. These values leave out spin–orbit coupling, which hardly changes the ground state's gap.", "The study in r²SCAN has these doubts. At a charge of −1, but for the move of the conduction-band bottom to HSE06's, electrons are bound hardly more deeply than in the perfect crystal, if at all, and may lie on the host. So that charge isn't counted. Whether a charge more negative than 0 is stable isn't known, since that turns on an energy that this method can't give. The hybrid ran only on its structures, so a level beside a charge of −1 isn't settled here either.", "As the Fermi level rises through the gap, the defect's charge seems to go from +1 to −1. (+1/−1) isn't settled: at a charge of 0, the search for a trapped electron found only one that has at most a quarter of its orbital on any one atom, and whose depth this method can't give. Such a carrier can still be a small polaron that one atom shares with its neighbours. By r²SCAN or r²SCAN+rVV10, with the self-interaction taken out, most that we examined had over two thirds of their orbital on seven atoms. Whatever that state's energy, the charges +1 and −1 cross 3.90 eV above the valence-band top and 0.39 eV below the conduction-band bottom, so the donor level is at least that deep. The charge of −1 may not be stable at all, since the state at a charge of 0 may lie lower.", "Counting from the valence-band top, the study from r²SCAN's energies, in the same gap, has (+1/−1) unsettled at 3.95 eV. Not all of that study's levels are settled.", "At a charge of +1, it has 6 O at 2.43 Å, where Ca had 6 O at 2.40 Å. At a charge of −1, it has 6 O at 2.33 to 2.48 Å, where Ca had 6 O at 2.40 Å."], "on_the_method": {"known_error": "Twenty donors' levels were 0.13 eV from measured ones on average, but the eight deeper than 0.1 eV were 0.3 off and the worst 1.2."}}, "run_times": {"this_property": ["Our DFT code, r²SCAN single point (9 atoms, 96 k-points): 6 s on 4 vCPUs (AMD EPYC).", "Our DFT code, HSE06 single point with band energies (9 atoms, 4×4×4 k-mesh, bands at 2 k-points): 20 s on 16 vCPUs (AMD EPYC).", "Our DFT code, r²SCAN single point with band energies (9 atoms, 6×6×6 k-mesh, bands at 4 k-points): 8 s on 4 vCPUs (AMD EPYC).", "Our DFT code, r²SCAN DFPT Γ-point phonons, permittivity and Born charges with their ground state (9 atoms, 96 k-points, further k-points of its own for the field's response): 18 s on 16 vCPUs (AMD EPYC).", "pydefect, finite-size charge corrections, 18 runs: 2 to 3 s each on 4 vCPUs, summing to 45 s.", "Its runs, timed or not, include those on the perfect crystal, and the semilocal search for the defect's structures."]}}